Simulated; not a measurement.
{"formula": "CsNa5Sb2", "space_group": "Immm", "property": "Bader charges", "method": {"name": "r²SCAN+rVV10, with Bader's analysis of the density", "program": "our DFT code", "known_error": "In our tests on over 100 crystals, our DFT code's and VASP's mean charges of an element differed by 0.01 e in the median, and by about 0.3 e at most, in perchlorates, where our DFT code's match a calculation with all the electrons."}, "notes": ["A Bader charge is not an oxidation state: in a salt it's usually smaller, and in an alloy it also counts how the atoms share the space.", "Our own script averages the atoms' charges, and gives any maximum of the density on a bond between two like atoms of a non-metal or metalloid to those atoms.", "The values leave out spin–orbit coupling.", "The remaining notes are on the crystal's structure and ground state.", "With spin–orbit coupling a gap in r²SCAN+rVV10 is usually too narrow, so it needn't be nearer the real one than the gap without."], "caution": "The crystal's structure or ground state is in some doubt; see the notes after the results.", "values": {"mean_charges_e": {"Cs": 0.71, "Na": 0.76, "Sb": -2.25}, "mean_basin_volumes_Å3": {"Cs": 49.9, "Na": 14.1, "Sb": 89.0}}, "structure": {"cell": {"a": 5.303, "b": 9.389, "c": 12.23}, "sites": [["Cs", "2a", 0, 0, 0], ["Na", "2d", 0.5, 0, 0.5], ["Na", "8l", 0, 0.1751, 0.3026], ["Sb", "4j", 0.5, 0, 0.2557]], "relaxed_in": "r²SCAN+rVV10", "starting_structure": "a calculated one from the Alexandria database"}, "ground_state": {"method": "r²SCAN+rVV10", "program": "our DFT code", "energy_above_hull_meV_per_atom": 48, "magnetic_order": "none"}, "notes_on_the_results": {"notes": ["The remaining notes are on the crystal's structure and ground state.", "In r²SCAN+rVV10, a gap as narrow as this crystal's is often half the real one, or less."]}, "run_times": {"this_property": ["Our DFT code, r²SCAN+rVV10 single point with Bader charges (8 atoms, 135 k-points): 31 s on 4 vCPUs (Intel Xeon)."]}}